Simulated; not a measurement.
{"property": "binding of a point defect to a dislocation", "host": "GaAs", "host_structure": "zinc-blende", "dislocation": "90° Shockley partial", "burgers_vector": "1/6⟨112⟩, 2.31 Å long", "line": "⟨110⟩", "glide_plane": "{111}", "core": "Ga core", "form": "glide set, with the double-period reconstruction", "defect": "Zn in place of Ga", "series": ["Substitutes for Ga, and its vacancy, at the 90° Shockley partial (Ga core; double period) in GaAs, by defect", "Zn in place of Ga at the dislocations of GaAs, by dislocation"], "definition": "The defect's energy in the perfect crystal less that at its best place found at the core, each over the same cell without it, so that a positive value means attraction. The defect is defined by the atoms added and removed, and may take any shape. The main value has the Fermi level at the middle of each method's own gap, and on each side the charge that HSE06 makes stable there, among those found. The cores' own bands keep their filling.", "cell": "A periodic cell of 576 atoms, 16.0 Å long along the line, has two straight dislocations of opposite sign, joined by a ribbon of intrinsic stacking fault. Each lies 20 Å from the nearest other, and the cell was strained to cancel its mean stress, except along the line. The two cores are chemically unlike, and can carry opposite charges, which shifts each one's electrostatic potential. One dislocation takes the defect.", "method": "Plane-wave PAW DFT in our DFT code, at 0 K, with no vibrations or spin–orbit coupling. Every run has a cutoff of 330 eV (the middle of its fade, and below the program's default for many elements), with our DFT code's larger frozen core for As, and Gaussian smearing of 0.01 eV. r²SCAN relaxed the structures, at its own lattice. The values in HSE06 and a dielectric-dependent r²SCAN hybrid (8.6% exact exchange, which is 1/ε∞ in r²SCAN) are single points on those. Each supercell's energy follows our DFT code's search for lower electronic states, magnetic ones included. The reference is a perfect supercell of 576 atoms with the same length along the line. Forces are under 0.02 eV/Å, at the k-point (¼, ¼, ¼). Charged cells have Kumagai and Oba's correction, with r²SCAN's static permittivity (a mean of 13.7), and the two cells are aligned by the potential at the atoms farthest from the cores. A charge counts only where our own test finds its carriers bound to the defect, and not spread through the cell or along a core. A carrier that only a hybrid's own relaxation would trap is missed.", "search": "At the core the learned potential PET-MAD made 64 relaxations, from unlike sites and from random leaps. At each charge of the main search another learned potential relaxed 44 starts. DFT relaxed 28 structures: the lowest of those and some sites picked for their strain or bonding, and at other charges its own lowest and some with a bond opened, and some for their likeness to the crystal's best. The perfect crystal was searched likewise, with 3 in DFT.", "known_errors": "This kind of calculation missed its small check against measurements. In Si, r²SCAN binds neutral O 44% and neutral B 90% more strongly than measured, and neutral Au 53% more weakly, though measurements average over sites. A weaker check of sites, mostly against images of nitride alloys, passed with 9 of 10: in eight cases in GaN, AlN and diamond (four from one experiment) r²SCAN puts the solute on the observed side of the core, as its size alone would, and in GaN it picks the dislocation that gathers more Al, but not the one that gathers more Mg. Binding energies in other hosts, and the charge levels, are unchecked. In 15 repeats, a cell with 1.8 times the atoms changed r²SCAN's binding by 0.025 eV (3%) on average, and by up to 0.08 eV (20%) for a charged dopant in GaAs. In 5, a longer line changed it by 0.016 eV (1%) on average. In 29 random cases, two searches from different seeds, one twice as wide and neither with exchanges of atoms, gave main values within 0.05 eV in 25. For a vacancy and an interstitial in SiC they differed by 0.6 and 0.7 eV (19 and 66%). In 6 cases the energy at some charge differed by over 0.1 eV, so the other charges and the levels are less sure. On 67 bindings in 14 semiconductors, r²SCAN in VASP differed by 0.024 eV (2%) on average, and at most by 0.18 eV (43%), for Cu in InP. That leaves out five in which VASP ended in another spin state, and those in which it gave no value. In 58 tests of r²SCAN, PBEsol and RPBE on small cells, these settings gave forces within 0.5% of those at 600 eV with the default cores.", "doubts": ["A charged defect's binding here includes the electrostatic potential of a charged line, which depends on the distance to the other core, and in a real crystal on its screening."], "charge": {"at_the_core": 1, "in_the_perfect_crystal": -1}, "binding_energy_eV": {"r²SCAN": 0.15, "HSE06": 0.26, "dielectric-dependent r²SCAN hybrid": 0.19}, "agreement": "All find attraction. They span 0.11 eV, or 55% of their mean size.", "by_charge": {"+3": {"r²SCAN at the core": "3 As at 2.36–2.42 Å, 0.0 μB, but not stable while the clean core is neutral, so the core itself may hold these carriers", "r²SCAN in the perfect crystal": "not calculated"}, "+2": {"r²SCAN at the core": "3 As at 2.37–2.40 Å, 1.0 μB, but not stable while the clean core is neutral, so the core itself may hold these carriers", "r²SCAN in the perfect crystal": "not calculated"}, "+1": {"r²SCAN at the core": "3 As at 2.36–2.37 Å, 0.0 μB", "r²SCAN in the perfect crystal": "leaves holes in a band"}, "0": {"r²SCAN at the core": "4 As at 2.47–2.51 Å, 1.0 μB", "r²SCAN in the perfect crystal": "leaves holes in a band"}, "−1": {"r²SCAN at the core": "4 As at 2.47–2.53 Å, 0.0 μB", "r²SCAN in the perfect crystal": "4 As at 2.43–2.44 Å, 0.0 μB", "binding_eV": {"r²SCAN": -0.05, "HSE06": -0.03}}}, "charge_levels": {"about": "Transitions between the charges that count, in eV above the perfect crystal's valence edge, so with no shallow, hydrogen-like ones. HSE06 has only the charges that r²SCAN makes stable in or near its gap, at the core or in the crystal. The core's are given only within the window in which the clean core stays neutral, as judged by the clean array's bands and by opening a bond to trap two carriers. Here it's narrowed by a deeper trap, which separate runs found by relaxing a guest's charged form without the guest.", "r²SCAN": {"crystal's_gap": 0.96, "in_the_perfect_crystal": "none found", "window": [0.25, 0.82], "at_the_core": {"+1/−1": 0.58}, "binding_eV_with_the_Fermi_level_at_the_window's_ends": [0.6, -0.05]}, "HSE06": {"crystal's_gap": 1.36, "in_the_perfect_crystal": "none found", "window": [0.48, 1.19], "at_the_core": {"+1/−1": 0.83}, "binding_eV_with_the_Fermi_level_at_the_window's_ends": [0.67, -0.03]}}, "by_place": {"about": "r²SCAN's binding at each unlike place that it relaxed, with the charge −1 there and in the perfect crystal. It leaves out 4 where the defect didn't hold that charge or the other dislocation changed, which may be lower.", "columns": ["x from the core's middle (Å)", "y", "the clean site's volume (% over the crystal's)", "nearest atoms", "binding (eV)"], "rows": [[9.2, -9.4, 0.1, "4 As at 2.43–2.44 Å", 0.01, "between the dislocations"], [-0.2, -2.8, 6.9, "4 As at 2.47–2.53 Å", -0.05], [3.6, -2.8, 2.9, "4 As at 2.44–2.53 Å", -0.07], [-3.7, -2.8, 4.9, "4 As at 2.46–2.49 Å", -0.1], [2.2, 3.7, -3.0, "4 As at 2.40–2.43 Å", -0.36], [2.2, 3.8, -5.1, "4 As at 2.39–2.43 Å", -0.46]]}, "structures_in_r²SCAN": {"about": "Of the main states. Atoms are given in Å from the guest, with z along the line, and at the core y normal to {111}. The crystal's nearest neighbours are 2.45 Å apart. A Löwdin charge depends on its basis, and suits only a comparison of the two places.", "clean_core": {"period_ang": 8.02, "in_8.02_ang_of_line": {"rings_of_3_4_5_or_7_atoms": {"5": 4, "7": 8}, "atoms_without_their_four_usual_neighbours": {"Ga bonded to 3 As and 1 Ga": 4}}, "shortest_and_longest_bonds_ang": {"Ga–As": [2.4, 2.6], "Ga–Ga": [2.47, 2.47]}, "least_and_greatest_bond_angle_deg": [92, 136]}, "at_the_core": {"ang_from_the_core's_middle": 3.4, "side": "the extra half-plane's (compressed)", "clean_site's_Voronoi_volume_percent_over_the_crystal's": 3.8, "clean_site's_neighbours": {"As": 3, "Ga": 1}, "electron's_potential_energy_at_the_clean_site_over_the_far_atoms'_eV": 0.72, "nearest_atoms": "3 As at 2.36–2.37 Å", "ang_off_its_site": 0.56, "host_atoms_that_moved_over_0.3_bonds": 0, "Lowdin_charge_e": 1.2, "moment_added_to_the_cell_muB": 0.0, "charge_correction_eV": 0.05, "atoms": ["Zn 0.00 0.00 0.00", "As -0.11 2.36 -0.04", "As 0.67 -1.06 -2.01", "As 0.66 -1.07 2.01", "Ga 3.01 -0.26 1.99", "Ga 3.02 -0.25 -2.03", "Ga -3.30 0.02 1.76", "Ga 2.20 3.09 -0.03", "Ga -1.16 3.15 1.98", "Ga -1.16 3.10 -2.09", "Ga 0.28 -3.49 1.97", "Ga 0.29 -3.48 -2.01", "Ga -0.32 -0.21 4.04", "Ga -0.29 -0.25 -4.05", "As -3.94 -0.98 -0.33", "As 4.13 -1.07 -0.02"]}, "in_the_perfect_crystal": {"nearest_atoms": "4 As at 2.43–2.44 Å", "ang_off_its_site": 0.0, "host_atoms_that_moved_over_0.3_bonds": 0, "Lowdin_charge_e": 1.26, "moment_added_to_the_cell_muB": 0.0, "charge_correction_eV": 0.06, "atoms": ["Zn 0.00 0.00 0.00", "As 1.15 -0.81 1.99", "As 1.15 -0.81 -1.99", "As 0.00 2.44 0.00", "As -2.30 -0.81 0.00", "Ga 0.02 -0.02 3.99", "Ga 3.44 -0.02 2.01", "Ga 1.16 -3.24 2.01", "Ga -1.14 3.28 1.97", "Ga 2.28 3.28 0.00", "Ga -3.47 -0.02 1.97", "Ga -2.33 -3.24 0.00", "Ga 1.16 -3.24 -2.02", "Ga 3.44 -0.02 -2.02", "Ga 0.02 -0.02 -3.99", "Ga -1.14 3.27 -1.98", "Ga -3.47 -0.02 -1.98"]}}, "run_times": ["r²SCAN relaxation of the host alone in the dipole's cell, with a search for lower electronic states, in our DFT code (576 atoms): 49 s on one H100.", "a search of a defect's sites and shapes, with the learned potential PET-MAD, 2 runs (576 atoms): 103 to 206 s each on 16 vCPUs (AMD EPYC, Intel Xeon).", "r²SCAN relaxation of the defect in the dipole's cell, with a search for lower electronic states, in our DFT code, 28 runs (576 atoms): 41 to 134 s each on one H200.", "relaxations with a learned potential, and not DFT, 8 runs (576 atoms): 4 to 11 s each on one shared H100.", "r²SCAN relaxation of the host after the guest has left, in the dipole's cell, with a search for lower electronic states, in our DFT code (576 atoms): 71 s on one H100.", "HSE06 single point of the defect in the dipole's cell, with a search for lower electronic states, in our DFT code, 3 runs (576 atoms): 90 to 99 s each on one H200.", "HSE06 single point of the host alone in the dipole's cell, with a search for lower electronic states, in our DFT code (576 atoms): 87 s on one H200.", "r²SCAN relaxation of carriers that the clean core traps, in the dipole's cell, with a search for lower electronic states, in our DFT code, 2 runs (576 atoms): 49 to 93 s each on one H200.", "HSE06 single point of carriers that the clean core traps, in the dipole's cell, with a search for lower electronic states, in our DFT code (576 atoms): 87 s on one H200.", "dielectric-dependent r²SCAN hybrid single point of the defect in the dipole's cell, with a search for lower electronic states, in our DFT code (576 atoms): 119 s on one H200.", "dielectric-dependent r²SCAN hybrid single point of the host alone in the dipole's cell, with a search for lower electronic states, in our DFT code (576 atoms): 120 s on one H200.", "r²SCAN relaxation of the host alone in the perfect supercell, with a search for lower electronic states, in our DFT code (576 atoms): 41 s on one H100.", "r²SCAN relaxation of the defect in the perfect supercell, with a search for lower electronic states, in our DFT code (576 atoms): 45 s on one H100.", "r²SCAN relaxation of the defect in the perfect supercell, with a search for lower electronic states, in our DFT code, 2 runs (576 atoms): 52 to 81 s each on one H200.", "HSE06 single point of the defect in the perfect supercell, with a search for lower electronic states, in our DFT code (576 atoms): 96 s on one H100.", "HSE06 single point of the host alone in the perfect supercell, with a search for lower electronic states, in our DFT code (576 atoms): 87 s on one H200.", "dielectric-dependent r²SCAN hybrid single point of the defect in the perfect supercell, with a search for lower electronic states, in our DFT code (576 atoms): 112 s on one H200.", "dielectric-dependent r²SCAN hybrid single point of the host alone in the perfect supercell, with a search for lower electronic states, in our DFT code (576 atoms): 114 s on one H200."]}